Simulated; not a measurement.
{"formula": "Y8As4Se3", "space_group": "C2/m", "property": "orbital make-up of the electronic states", "method": {"name": "r²SCAN+rVV10, with Löwdin's projections of the states", "program": "our DFT code", "known_error": "In our tests on 61 crystals, our DFT code and VASP agreed within 0.05 eV on a centre and 1 point on a share nine times in ten, but another choice of orbitals often changes a share by 10 to 60% of itself, and typically moves a centre by 0.1 eV, or by 0.3 for an early metal's d and 0.7 for a metal's p."}, "notes": ["Our DFT code projects the states on free atoms' orbitals, made orthogonal by Löwdin's method, and our own script averages over energy, so counts and shares are approximate.", "A shell's centre is the mean energy of the middle 80% of its filled states, over all its element's atoms, and its marks are the means around their 10% and 90% points. Its count includes its share of the bonds, so a formally empty shell has one too.", "Energies are from the Fermi level, and states are counted down to −17 eV. A shell may have gaps between its marks, so its centre is a mean and needn't be a level. Weight in a distant band can pull a mark far out, and the centre too.", "Densities of states are of both spins, and are converged to about 5%, except beside narrow peaks and in dips. Those at the Fermi level are averaged over about 0.1 eV, so beside a steep edge they take in its tail.", "The rest of the states lies in shells that aren't named, such as most elements' outer s, or in no orbital, as between the atoms. Most metals' empty p shells aren't projected on, so their neighbours' counts and shares take in part of that weight.", "The d shell of Y is wide enough to take in part of the neighbours' states, so its weight in the filled states and at the Fermi level can be too high.", "These states are calculated without spin–orbit coupling, which would split Se 4p."], "values": {"filled_shells": {"Y 4d": {"electrons_per_atom": 2.1, "centre_eV": null, "lower_mark_eV": null, "upper_mark_eV": -0.4}, "As 4s": {"electrons_per_atom": 1.5, "centre_eV": -11.3, "lower_mark_eV": -11.6, "upper_mark_eV": -10.7}, "As 4p": {"electrons_per_atom": 3.9, "centre_eV": -3.2, "lower_mark_eV": -4.5, "upper_mark_eV": -2.3}, "Se 4p": {"electrons_per_atom": 4.6, "centre_eV": -4.96, "lower_mark_eV": -5.8, "upper_mark_eV": -3.6}}, "states_at_the_fermi_level_per_eV_per_atom": 0.44, "mean_states_per_eV_per_atom_in_ranges_from_the_fermi_level": {"−1.5 to 0 eV": 0.27, "−0.3 to 0 eV": 0.34, "0 to 0.3 eV": 0.4, "0 to 1.5 eV": 0.52}, "shares_at_the_fermi_level_percent": {"Y 4d": 85, "As 4p": 5, "Se 4p": 3, "the rest": 7}, "states_at_the_fermi_level_per_eV_per_atom_of_its_element": {"Y 4d": 0.71, "As 4s": 0.003, "As 4p": 0.082, "Se 4p": 0.073}}, "structure": {"cell": {"a": 11.459, "b": 11.478, "c": 8.106, "beta": 134.8}, "sites": [["Y", "4g", 0, 0.248, 0], ["Y", "4h", 0, 0.2541, 0.5], ["Y", "4i", 0.248, 0, 0.4901], ["Y", "4i", 0.2529, 0, 0.0052], ["As", "2a", 0, 0, 0], ["As", "2d", 0, 0.5, 0.5], ["As", "4e", 0.25, 0.25, 0], ["Se", "2c", 0, 0, 0.5], ["Se", "4f", 0.25, 0.25, 0.5]], "relaxed_in": "r²SCAN+rVV10", "starting_structure": "a calculated one from the Alexandria database"}, "ground_state": {"method": "r²SCAN+rVV10", "program": "our DFT code", "energy_above_hull_meV_per_atom": 39, "magnetic_order": "none"}, "notes_on_the_results": {"notes": ["Part of Y 4d lies far down, among the s bands, which pull its lower mark down to −9.2 eV, and can pull its centre too, which comes out at −3.20 eV, so neither is given as a value.", "Within 1.5 eV of the Fermi level the density of states, per eV and atom and averaged over about 0.1 eV, is highest (0.74) at the upper end of that range. Within 1.5 eV of the Fermi level it is lowest (0.002) at −1.45 eV."]}, "run_times": {"this_property": ["Our DFT code, r²SCAN+rVV10 single point with density of states (15 atoms, 6×6×6 k-mesh, 1,200-point k-mesh for the density of states): 2.4 min on 16 vCPUs (Intel Xeon)."]}}